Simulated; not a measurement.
{"formula": "Mg2TiO4", "space_group": "Pbam", "property": "orbital make-up of the electronic states", "method": {"name": "r²SCAN, with Löwdin's projections of the states", "program": "our DFT code", "known_error": "In our tests on 61 crystals, our DFT code and VASP agreed within 0.05 eV on a centre and 1 point on a share nine times in ten, but another choice of orbitals often changes a share by 10 to 60% of itself, and typically moves a centre by 0.1 eV, or by 0.3 for an early metal's d and 0.7 for a metal's p."}, "notes": ["Our DFT code projects the states on free atoms' orbitals, made orthogonal by Löwdin's method, and our own script averages over energy, so counts and shares are approximate.", "A shell's centre is the mean energy of the middle 80% of its filled states, over all its element's atoms, and its marks are the means around their 10% and 90% points. Its count includes its share of the bonds, so a formally empty shell has one too.", "What a shell has below the lowest energy that is counted, as in the 2s bands of N, O and F, is left out, so its count can be short.", "Energies are from the valence-band top, and states are counted down to −12 eV. A shell may have gaps between its marks, so its centre is a mean and needn't be a level. Weight in a distant band can pull a mark far out, and the centre too.", "The shares of the highest filled and the lowest empty state are means over any states that are degenerate with them. Those within 0.3 eV can differ, since a flatter band nearby can outweigh that state.", "The rest of the states lies in shells that aren't named, such as most elements' outer s, or in no orbital, as between the atoms. Most metals' empty p shells aren't projected on, so their neighbours' counts and shares take in part of that weight.", "The remaining notes are on the crystal's structure and ground state.", "In a wide-gap oxide of Ti, V, Nb, Ta, Mo or W, the gap in r²SCAN is typically 0 to 15% below the measured edge of absorption, by our tests."], "caution": "The crystal's structure or ground state is in some doubt; see the notes after the results.", "structure": {"cell": {"a": 5.089, "b": 9.532, "c": 2.941}, "sites": [["Mg", "4g", 0.0209, 0.2903, 0], ["Ti", "2b", 0, 0, 0.5], ["O", "4g", 0.2095, 0.0786, 0], ["O", "4h", 0.206, 0.8245, 0.5]], "relaxed_in": "r²SCAN", "starting_structure": "a calculated one from the Alexandria database"}, "values": {"filled_shells": {"Ti 3d": {"electrons_per_atom": 1.9, "centre_eV": -3.3, "lower_mark_eV": -4.6, "upper_mark_eV": -1.7}, "O 2p": {"electrons_per_atom": 5.2, "centre_eV": -2.31, "lower_mark_eV": -4.2, "upper_mark_eV": -0.7}}, "shares_within_0.3_eV_of_the_valence_band_top_percent": {"O 2p": 97, "Ti 3d": 1, "the rest": 2}, "shares_within_0.3_eV_of_the_conduction_band_bottom_percent": {"Ti 3d": 82, "O 2p": 14, "the rest": 4}, "shares_of_the_highest_filled_state_percent": {"O 2p": 99, "the rest": 1}, "shares_of_the_lowest_empty_state_percent": {"Ti 3d": 84, "O 2p": 11, "the rest": 5}}, "ground_state": {"method": "r²SCAN", "program": "our DFT code", "energy_above_hull_meV_per_atom": 67, "magnetic_order": "none"}, "notes_on_the_results": {"notes": ["The remaining notes are on the crystal's structure and ground state.", "Another structure of this formula, one from the Materials Project in space group P4_122, lies 62 meV per atom below the crystal."]}, "run_times": {"this_property": ["Our DFT code, r²SCAN single point with density of states (14 atoms, 135 k-points, 1,254-point k-mesh for the density of states): 15 s on 16 vCPUs (AMD EPYC)."]}}